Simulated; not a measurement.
{"material": "amorphous SiO₂/largely crystalline HfO₂ with an oxide layer of Hg", "family": "dipole layers between amorphous silica and largely crystalline hafnia", "design": {"dopant": "Hg", "codopant": null, "share": 50}, "added_cations_1e14_per_cm2": {"Hg": 7.26}, "method": "Learned potentials made this structure. NEP89 quenched the two films, and PET-MAD relaxed them, and then, with every mass set to 25 u, melted the middle of the stack at 5000 K, held it at 3200 K for 4.5 ps, cooled it to 1400 K in 9 ps and then to 100 K, and relaxed it. r²SCAN at 500 eV (PAW, Γ point, dipole correction) then relaxed it for up to 12 steps, towards 0.12 eV/Å. Atoms tagged 0 stayed where the potentials put them, and those tagged 2 moved as one body. The undoped stacks' and crystalline oxides' values were calculated beforehand in the DFT code, with the same PAW files. A threshold shift is the vacuum step of a blank, which is the same stack with a layer of HfO₂, less this stack's.", "check_against_measurements": "This method missed its check: for six elements, differences between mean shifts were 0.32 V off, where 0.25 was allowed and predicting no change gives 0.44. That supports a large change's direction, and not its size. The other quantities are unchecked. No measured shift was compared for Hg.", "limits": "There is no silicon channel, gate metal or fixed charge, and the layer was put at the interface by hand. The potentials have no explicit long-range electrostatics. PET-MAD's energies favour large dipoles more than r²SCAN's do, so it probably exaggerates differences between layers. The slab's free faces can set its gap. The melt's height is fixed by an assumed volume for each oxide, which the added thickness mostly repeats.", "note": "This is one small glass. Its step scatters from glass to glass by 0.6 to 1.2 V, depending on the layer, so only the mean of many is a prediction. A state's shares are as the DFT code divides it among the atoms, and another division would give other shares.", "zero_of_the_shifts": "The blank only adds HfO₂ to HfO₂, which should shift nothing, yet its vacuum step lies 0.26 ± 0.05 V from that of the stack with no layer, for an unknown cause. So the zero of these shifts is unsure by about that much, and those from the blank were mostly more negative than the measured ones.", "r2SCAN": {"vacuum_step_hafnia_less_silica_eV": -0.441, "slab_gap_eV": 1.082, "highest_filled_state_shares": {"O": 0.89, "Si": 0.0, "Hf": 0.03, "Hg": 0.08}, "lowest_empty_state_shares": {"O": 0.68, "Si": 0.0, "Hf": 0.02, "Hg": 0.3}, "threshold_shift_V": -1.219, "largest_force_left_eV_per_angstrom": 0.482, "dopants": {"Hg": {"effective_coordination_number": 1.9, "oxygen_bond_angstrom": 2.164, "share_of_its_oxygens_on_Si": 0.18, "share_of_its_oxygens_on_Hf": 0.55}}, "Si_O_Si_bridges": 47, "oxygens_on_one_Si": 2, "O_O_bonds": 2}, "structure_from_the_learned_potentials": {"cell_angstrom": [10.5, 10.5, 29.0], "elements": "O O O O O O Si O O O O Si O Si O O O O O O Si Si O O O Si O O Si Si O O Si O O O Si Si O O O Si O Si O Si O O O O O Si Si Si O O Si Si O Si O Si O Si O O O Si O O O Si O Hf Hf O O Hf O Hf Hf O O Hf O O Hf O O O O O Hf Hf Hf O O O O O O Hf O Hf O O O Hf O Hf O Hf Hf Hf O O Hf O O O O O O Hf O O O O O O O O Hf O O O Hf Hf O O Hf Hf O O O O Hg O Hg O Hg O O Hg Hg Hg Hg Hg O O", "tags": "0111001010010010101010111001010000101100101101000110011100100100110111011222112211222222211111112221222212221112211111212111122211211221212221111111111111111111", "positions_angstrom": [[5.513, 0.102, 5.503], [9.656, 0.56, 9.732], [0.046, 6.387, 12.156], [6.3, 7.096, 10.225], [1.048, 9.253, 6.266], [4.401, 6.578, 8.391], [4.324, 3.647, 9.599], [0.268, 1.223, 5.462], [5.813, 1.091, 12.468], [9.171, 1.807, 7.448], [7.974, 6.078, 5.334], [5.657, 2.658, 11.947], [6.774, 4.021, 6.312], [9.333, 6.546, 8.075], [8.182, 0.193, 11.906], [2.059, 8.61, 8.58], [9.736, 8.75, 11.075], [5.366, 3.629, 8.394], [9.385, 6.572, 9.706], [2.837, 3.448, 8.953], [5.134, 7.682, 9.293], [8.251, 4.642, 6.112], [4.321, 4.969, 10.578], [8.04, 6.944, 12.066], [7.078, 3.352, 11.74], [6.03, 10.327, 8.517], [4.247, 4.987, 6.349], [6.364, 0.086, 10.063], [10.263, 1.562, 8.6], [2.516, 8.674, 10.125], [8.074, 7.434, 7.521], [4.642, 2.486, 6.095], [9.298, 1.867, 5.828], [9.106, 3.44, 5.39], [0.212, 0.493, 12.163], [2.879, 0.58, 6.002], [6.617, 10.408, 11.654], [1.549, 6.016, 11.611], [4.71, 0.629, 7.976], [7.489, 8.835, 5.407], [2.805, 5.664, 12.637], [4.408, 0.924, 6.386], [1.906, 7.372, 10.837], [1.807, 0.753, 11.901], [7.22, 0.104, 7.463], [4.327, 5.184, 12.195], [5.75, 8.758, 8.28], [9.016, 5.047, 7.502], [2.831, 7.26, 6.446], [2.581, 0.693, 13.28], [2.179, 10.067, 10.827], [1.318, 0.357, 6.382], [1.547, 7.996, 7.173], [1.596, 3.302, 10.022], [1.37, 4.76, 10.644], [1.977, 2.167, 11.099], [7.268, 7.373, 6.087], [4.265, 6.544, 6.769], [6.241, 8.914, 12.185], [5.257, 3.793, 6.781], [1.049, 0.831, 7.919], [6.482, 7.33, 11.816], [5.643, 7.14, 6.127], [7.098, 10.354, 5.852], [4.82, 2.46, 10.575], [4.115, 8.477, 10.252], [0.276, 7.023, 7.455], [9.599, 10.361, 11.194], [5.422, 6.343, 12.579], [0.219, 2.946, 9.269], [8.124, 0.929, 5.19], [9.428, 7.166, 11.23], [2.2, 2.06, 19.834], [0.438, 1.935, 23.38], [0.439, 7.19, 23.378], [5.691, 3.088, 23.801], [7.193, 10.216, 17.957], [5.704, 3.554, 18.584], [9.192, 8.339, 23.802], [9.19, 9.775, 22.274], [0.429, 1.024, 19.595], [9.084, 10.046, 20.021], [2.184, 8.337, 23.804], [7.438, 7.191, 23.383], [7.438, 0.686, 21.793], [3.938, 0.685, 21.791], [2.189, 4.524, 22.281], [5.689, 8.339, 23.81], [9.189, 5.897, 23.751], [5.676, 4.785, 20.198], [4.018, 2.385, 18.106], [3.832, 7.574, 18.159], [5.628, 8.695, 18.434], [2.179, 8.8, 18.582], [7.421, 0.954, 19.605], [9.242, 7.328, 19.903], [7.442, 3.412, 21.986], [3.939, 5.937, 21.796], [0.442, 5.928, 21.798], [0.506, 10.094, 18.201], [0.44, 3.402, 21.989], [3.938, 7.188, 23.382], [5.686, 0.648, 23.748], [2.188, 9.772, 22.273], [2.445, 4.173, 16.285], [0.439, 8.652, 21.98], [2.191, 5.895, 23.752], [5.69, 4.528, 22.277], [5.658, 7.294, 19.917], [3.944, 0.956, 19.636], [7.463, 7.698, 18.214], [5.688, 9.776, 22.279], [9.192, 4.526, 22.28], [7.47, 6.237, 19.692], [9.161, 2.069, 19.768], [9.189, 4.792, 20.101], [2.195, 3.573, 18.359], [5.696, 10.014, 20.102], [2.187, 3.084, 23.809], [7.347, 2.387, 18.033], [3.939, 3.41, 21.992], [2.226, 4.773, 20.096], [9.13, 4.041, 16.24], [3.914, 6.196, 19.711], [4.736, 3.724, 12.853], [9.188, 0.645, 23.746], [3.94, 8.659, 21.993], [0.438, 0.678, 21.795], [7.373, 4.889, 18.238], [0.471, 2.41, 18.031], [7.438, 5.938, 21.798], [2.166, 7.339, 20.016], [9.27, 8.757, 18.389], [9.189, 3.087, 23.806], [5.687, 5.897, 23.751], [5.707, 2.07, 19.987], [7.439, 1.942, 23.376], [0.443, 6.189, 19.682], [7.438, 8.659, 21.992], [2.187, 0.643, 23.745], [3.938, 1.938, 23.377], [9.196, 3.609, 18.297], [2.216, 10.048, 20.166], [4.051, 4.879, 18.201], [0.456, 4.878, 18.201], [9.722, 7.977, 15.422], [1.843, 8.588, 15.314], [5.583, 8.255, 16.256], [4.182, 0.779, 14.579], [0.235, 3.356, 13.128], [9.369, 5.999, 15.925], [9.106, 8.876, 16.264], [3.898, 10.062, 18.165], [1.123, 3.751, 14.843], [3.678, 5.919, 16.001], [6.052, 0.592, 16.307], [8.852, 3.354, 12.638], [6.342, 4.449, 15.525], [0.485, 7.608, 18.111], [4.571, 7.821, 15.47]]}, "structure_after_r2SCAN": {"cell_angstrom": [10.5, 10.5, 29.0], "elements": "O O O O O O Si O O O O Si O Si O O O O O O Si Si O O O Si O O Si Si O O Si O O O Si Si O O O Si O Si O Si O O O O O Si Si Si O O Si Si O Si O Si O Si O O O Si O O O Si O Hf Hf O O Hf O Hf Hf O O Hf O O Hf O O O O O Hf Hf Hf O O O O O O Hf O Hf O O O Hf O Hf O Hf Hf Hf O O Hf O O O O O O Hf O O O O O O O O Hf O O O Hf Hf O O Hf Hf O O O O Hg O Hg O Hg O O Hg Hg Hg Hg Hg O O", "tags": "0111001010010010101010111001010000101100101101000110011100100100110111011222112211222222211111112221222212221112211111212111122211211221212221111111111111111111", "positions_angstrom": [[5.513, 0.102, 5.503], [9.634, 0.56, 9.717], [0.06, 6.402, 12.149], [6.305, 7.087, 10.208], [1.048, 9.253, 6.266], [4.401, 6.578, 8.391], [4.32, 3.634, 9.594], [0.268, 1.223, 5.462], [5.797, 1.086, 12.467], [9.171, 1.807, 7.448], [7.974, 6.078, 5.334], [5.635, 2.632, 11.906], [6.774, 4.021, 6.312], [9.333, 6.546, 8.075], [8.169, 0.187, 11.905], [2.059, 8.61, 8.58], [9.716, 8.748, 11.049], [5.366, 3.629, 8.394], [9.384, 6.558, 9.704], [2.837, 3.448, 8.953], [5.134, 7.684, 9.289], [8.251, 4.642, 6.112], [4.335, 4.955, 10.573], [8.045, 6.931, 12.061], [7.039, 3.309, 11.57], [6.03, 10.327, 8.517], [4.247, 4.987, 6.349], [6.358, 0.086, 10.063], [10.263, 1.562, 8.6], [2.522, 8.685, 10.118], [8.074, 7.434, 7.521], [4.642, 2.486, 6.095], [9.298, 1.867, 5.828], [9.106, 3.44, 5.39], [0.19, 0.487, 12.136], [2.879, 0.58, 6.002], [6.604, 10.406, 11.657], [1.562, 6.026, 11.595], [4.71, 0.629, 7.976], [7.489, 8.835, 5.407], [2.817, 5.656, 12.617], [4.408, 0.924, 6.386], [1.913, 7.393, 10.845], [1.779, 0.746, 11.874], [7.22, 0.104, 7.463], [4.344, 5.176, 12.186], [5.75, 8.758, 8.28], [9.016, 5.047, 7.502], [2.831, 7.26, 6.446], [2.55, 0.567, 13.243], [2.158, 10.088, 10.777], [1.318, 0.357, 6.382], [1.547, 7.996, 7.173], [1.598, 3.307, 10.024], [1.375, 4.78, 10.619], [1.965, 2.185, 11.122], [7.268, 7.373, 6.087], [4.265, 6.544, 6.769], [6.245, 8.902, 12.168], [5.257, 3.793, 6.781], [1.049, 0.831, 7.919], [6.49, 7.328, 11.795], [5.643, 7.14, 6.127], [7.098, 10.354, 5.852], [4.751, 2.423, 10.569], [4.119, 8.479, 10.252], [0.276, 7.023, 7.455], [9.574, 10.358, 11.177], [5.43, 6.346, 12.56], [0.219, 2.943, 9.277], [8.124, 0.929, 5.19], [9.431, 7.164, 11.221], [1.504, 2.823, 19.769], [-0.254, 2.711, 23.334], [-0.253, 7.966, 23.332], [4.999, 3.864, 23.755], [6.696, 10.848, 17.981], [4.984, 4.293, 18.628], [8.5, 9.116, 23.756], [8.498, 10.551, 22.228], [-0.265, 1.76, 19.564], [8.444, 10.81, 20.003], [1.492, 9.114, 23.758], [6.746, 7.968, 23.337], [6.746, 1.462, 21.747], [3.246, 1.462, 21.745], [1.497, 5.3, 22.235], [4.997, 9.115, 23.764], [8.497, 6.674, 23.705], [4.985, 5.588, 20.16], [3.344, 3.134, 18.085], [3.138, 8.337, 18.104], [4.951, 9.472, 18.31], [1.485, 9.561, 18.582], [6.751, 1.621, 19.585], [8.514, 8.107, 19.803], [6.75, 4.188, 21.94], [3.247, 6.713, 21.75], [-0.25, 6.705, 21.752], [-0.184, 10.844, 18.162], [-0.252, 4.179, 21.943], [3.246, 7.964, 23.336], [4.994, 1.424, 23.702], [1.496, 10.549, 22.227], [1.772, 4.868, 16.277], [-0.253, 9.429, 21.934], [1.5, 6.672, 23.706], [4.998, 5.304, 22.231], [4.987, 8.087, 19.81], [3.25, 1.698, 19.595], [6.751, 8.342, 18.02], [4.996, 10.552, 22.233], [8.5, 5.302, 22.234], [6.76, 7.008, 19.624], [8.429, 2.844, 19.706], [8.521, 5.56, 20.045], [1.514, 4.32, 18.315], [5.005, 10.777, 19.999], [1.495, 3.861, 23.763], [6.636, 3.065, 17.889], [3.247, 4.187, 21.946], [1.508, 5.562, 20.01], [8.398, 4.914, 16.127], [3.221, 6.992, 19.662], [4.774, 3.723, 12.84], [8.496, 1.421, 23.7], [3.248, 9.436, 21.947], [-0.254, 1.455, 21.749], [6.685, 5.548, 18.228], [-0.239, 3.169, 17.998], [6.746, 6.714, 21.752], [1.471, 8.12, 20.006], [8.521, 9.527, 18.298], [8.497, 3.863, 23.76], [4.995, 6.673, 23.705], [5.053, 2.817, 19.959], [6.747, 2.718, 23.33], [-0.251, 6.971, 19.639], [6.746, 9.436, 21.946], [1.495, 1.419, 23.699], [3.246, 2.714, 23.331], [8.558, 4.362, 18.326], [1.52, 10.842, 20.125], [3.376, 5.624, 18.188], [-0.282, 5.652, 18.111], [9.682, 8.756, 15.377], [1.518, 8.959, 15.489], [4.557, 9.387, 16.084], [3.987, 1.205, 14.571], [0.162, 3.345, 13.03], [9.305, 6.758, 15.922], [8.812, 9.528, 16.135], [3.176, 10.83, 18.111], [0.788, 4.103, 14.747], [3.822, 6.074, 15.865], [5.688, 1.975, 16.287], [8.809, 3.347, 12.448], [6.351, 5.445, 15.724], [-0.186, 8.35, 18.065], [3.715, 8.594, 15.376]]}, "run_times": ["melt and quench of 2 cells with the learned potential PET-MAD, 64 runs (160 atoms): 2,447 to 7,797 s each on 4 vCPUs (AMD EPYC, Intel Xeon).", "r²SCAN relaxation, 121 runs (160 atoms): 114 to 1,939 s each on 16 vCPUs (AMD EPYC, Intel Xeon).", "HSE06 single point, 3 runs (160 atoms): 553 to 1,151 s each on 16 vCPUs (AMD EPYC, Intel Xeon)."]}